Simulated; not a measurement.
{"formula": "NaGd2CuS4", "space_group": "Cmcm", "property": "orbital make-up of the electronic states", "method": {"name": "r²SCAN, with Löwdin's projections of the states", "program": "our DFT code", "known_error": "In our tests on 61 crystals, our DFT code and VASP agreed within 0.05 eV on a centre and 1 point on a share nine times in ten, but another choice of orbitals often changes a share by 10 to 60% of itself, and typically moves a centre by 0.1 eV, or by 0.3 for an early metal's d and 0.7 for a metal's p."}, "notes": ["Our DFT code projects the states on free atoms' orbitals, made orthogonal by Löwdin's method, and our own script averages over energy, so counts and shares are approximate.", "A shell's centre is the mean energy of the middle 80% of its filled states, over all its element's atoms, and its marks are the means around their 10% and 90% points. Its count includes its share of the bonds, so a formally empty shell has one too.", "r²SCAN puts Gd's filled 4f states about 3 eV too high, and its empty ones too low.", "Energies are from the valence-band top, and states are counted down to −12 eV, or −17 for Gd 5d and S 3p. A shell may have gaps between its marks, so its centre is a mean and needn't be a level. Weight in a distant band can pull a mark far out, and the centre too.", "The shares of the highest filled and the lowest empty state are means over any states that are degenerate with them. Those within 0.3 eV can differ, since a flatter band nearby can outweigh that state.", "The rest of the states lies in shells that aren't named, such as most elements' outer s, or in no orbital, as between the atoms. Most metals' empty p shells aren't projected on, so their neighbours' counts and shares take in part of that weight.", "The d shell of Gd is wide enough to take in part of the neighbours' states, so its weight in the filled states can be too high.", "These states are calculated without spin–orbit coupling, which would split Gd 4f.", "The remaining notes are on the crystal's structure and ground state.", "The gap in r²SCAN is typically 20 to 30% too narrow, by our tests.", "r²SCAN can choose the wrong magnetic order, or give one to a crystal that really has none."], "structure": {"cell": {"a": 3.936, "b": 13.148, "c": 13.721}, "sites": [["Na", "4c", 0, 0.1105, 0.25], ["Gd", "8f", 0, 0.3653, 0.0649], ["Cu", "4c", 0, 0.8411, 0.25], ["S", "4a", 0, 0, 0], ["S", "4c", 0, 0.4412, 0.25], ["S", "8f", 0, 0.2686, 0.6171]], "relaxed_in": "r²SCAN", "starting_structure": "a calculated one, made by putting other elements into a structure from the Materials Project or the Crystallography Open Database and relaxing it with the learned potential PET-OMat"}, "values": {"filled_shells": {"Gd 5d": {"electrons_per_atom": 1.9, "centre_eV": null, "lower_mark_eV": null, "upper_mark_eV": -1.3}, "Gd 4f": {"electrons_per_atom": 7.1, "centre_eV": -4.75, "lower_mark_eV": -4.8, "upper_mark_eV": -4.6}, "Cu 3d": {"electrons_per_atom": 9.7, "centre_eV": -1.81, "lower_mark_eV": -3.5, "upper_mark_eV": -0.6}, "S 3p": {"electrons_per_atom": 4.8, "centre_eV": -2.8, "lower_mark_eV": -4.3, "upper_mark_eV": -1.0}}, "shares_within_0.3_eV_of_the_valence_band_top_percent": {"S 3p": 47, "Cu 3d": 45, "Gd 5d": 4, "Gd 4f": 2, "the rest": 3}, "shares_within_0.3_eV_of_the_conduction_band_bottom_percent": {"Gd 5d": 75, "S 3p": 10, "Gd 4f": 7, "Cu 3d": 1, "the rest": 7}, "shares_of_the_highest_filled_state_percent": {"S 3p": 49, "Cu 3d": 44, "Gd 4f": 3, "Gd 5d": 2, "the rest": 1}, "shares_of_the_lowest_empty_state_percent": {"Gd 5d": 77, "S 3p": 9, "Cu 3d": 3, "Gd 4f": 3, "the rest": 7}}, "ground_state": {"method": "r²SCAN", "program": "our DFT code", "energy_above_hull_meV_per_atom": 9, "magnetic_order": "antiferromagnetic"}, "notes_on_the_results": {"notes": ["Part of Gd 5d lies far down, among the s bands, which pull its lower mark down to −12.3 eV, and can pull its centre too, which comes out at −3.99 eV, so neither is given as a value."]}, "run_times": {"this_property": ["Our DFT code, r²SCAN single point with density of states (16 atoms, 147 k-points, 900-point k-mesh for the density of states, spin-polarised): 9.5 min on 16 vCPUs (Intel Xeon)."]}}